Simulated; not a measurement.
{"formula": "CeNiC2", "space_group": "Amm2", "property": "relaxed structure and ground state", "method": {"name": "r²SCAN+rVV10", "program": "dft", "in_general": "The crystal is relaxed with density functional theory in a plane-wave PAW code, using r²SCAN+rVV10, with spin. That is r²SCAN, a meta-GGA functional, with the nonlocal rVV10 term for dispersion forces. DFT starts from a learned potential's guess (PET-MAD or PET-OMat) where that lies near the starting structure, and from the starting structure too where the guess goes far. A few collinear magnetic orders are tried wherever a moment survives, and the relaxation keeps the starting symmetry unless such an order lowers it. All this is at 0 K, for perfectly ordered crystals, without zero-point energy, spin–orbit coupling or a Hubbard U."}, "notes": ["r²SCAN leaves the 4f electron of trivalent Ce at the Fermi level, which can make an insulator a metal. A partly filled 4f shell has several states in r²SCAN, and a calculation can end in one that is up to 0.1 eV per atom above the lowest."], "caution": "Some of these results are doubtful; see the notes after them.", "structure": {"cell": {"a": 3.846, "b": 4.496, "c": 6.029}, "sites": [["Ce", "2a", 0, 0, 0], ["Ni", "2b", 0.5, 0, 0.3947], ["C", "4e", 0.5, 0.1531, 0.7037]], "relaxed_in": "r²SCAN+rVV10", "starting_structure": "a calculated one from the Materials Project", "before_relaxation": {"space_group": "Amm2", "cell": {"a": 3.863, "b": 4.509, "c": 6.059}, "sites": [["Ce", "2a", 0, 0, 0], ["Ni", "2b", 0.5, 0, 0.3945], ["C", "4e", 0.5, 0.1526, 0.7037]]}}, "values": {"volume_Å3_per_atom": 13.03, "density_g_per_cm3": 7.1, "formation_energy_eV_per_atom": -0.341, "cohesive_energy_eV_per_atom": 6.51, "band_gap_eV": 0.0, "magnetic_order": "antiferromagnetic", "net_spin_moment_μB_per_formula_unit": 0.0, "largest_atomic_spin_moment_μB": 0.73}, "notes_on_the_results": {"notes": ["Relaxed CeNiC₂: space group Amm2, 4 atoms in the primitive cell, 13.03 Å³ per atom, 7.10 g/cm³", "Neighbours: Ce has 8 C (4 at 2.71 and 4 at 2.76 Å) and 6 Ni (4 at 3.03 and 2 at 3.06 Å). Ni has 4 C (2 at 1.94 and 2 at 1.99 Å) and 6 Ce (4 at 3.03 and 2 at 3.06 Å). C has 1 C at 1.38 Å, 2 Ni at 1.94 and 1.99 Å and 4 Ce (2 at 2.71 and 2 at 2.76 Å). The shortest Ce–Ce distance is 3.76 Å and Ni–Ni 3.76 Å.", "Formation energy: −0.341 eV per atom, from fcc Ce (space group Fm-3m), ferromagnetic fcc Ni (space group Fm-3m) and graphite (space group P6_3/mmc).", "Magnetism: undecided, since the states that were compared may fill their orbitals differently. The results here are for the one that ends lowest, which is antiferromagnetic, with no net moment. Spins are opposed in all of the Ce–Ce pairs at 3.76 Å and in all at 3.85 Å. The spins form alternating (102) layers, 2.4 Å apart. The moments within atomic spheres, whose radii are about 0.4 of each atom's shortest bond and so grow with it, are Ce ±0.73 μB.", "This is the lowest state found from ten collinear starts. On the structure relaxed from parallel spins, rougher runs with fewer k-points give the states these energies in meV per Ce, by the share of Ce–Ce pairs that are opposed: this order (all at 3.77 Å, all at 3.84 Å and none at 6.05 Å), −76; none at 3.77 Å, all at 3.84 Å and none at 6.05 Å, −73; half at 3.77 Å, all at 3.84 Å and none at 6.05 Å, −62; half at 3.77 Å, all at 3.84 Å and all at 6.05 Å, −59; parallel, 0. With each relaxed and with the full k-points, this state lies 74 meV per Ce below parallel spins. The list leaves out further states, from −57 up.", "In our runs on such 4f spins, the parallel order and the best opposed one mostly lie within a few meV, so a difference this large probably comes from another filling of the 4f orbitals. It isn't counted as a coupling of the spins, and the order is in doubt.", "Band gap (r²SCAN+rVV10): none, so it is a metal. The density of states at the Fermi level, averaged over about 0.1 eV, is 0.47 per eV per atom."], "on_the_method": {"caveats": ["In our runs on such 4f spins, the parallel order and the best opposed one mostly lie within a few meV, so a difference this large probably comes from another filling of the 4f orbitals. It isn't counted as a coupling of the spins, and the order is in doubt."]}}, "run_times": {"this_calculation": ["r²SCAN+rVV10 single point, 10 runs: from 10 s (4 atoms, 576 k-points, light settings) to 63 s (4 atoms, 720 k-points, spin-polarised, light settings) on 4 vCPUs (AMD EPYC), summing to 5.8 min.", "r²SCAN+rVV10 single point, 6 runs (spin-polarised): from 19 s (8 atoms, 300 k-points, light settings) to 87 s (16 atoms, 144 k-points, light settings) on 16 vCPUs, summing to 6.2 min.", "r²SCAN+rVV10 relaxation, 3 runs (spin-polarised): from 46 s (4 atoms, 672 k-points, 8 steps) to 3.5 min (4 atoms, 4,032 k-points, 10 steps) on 16 vCPUs, summing to 6.1 min.", "r²SCAN+rVV10 single point with band energies (8 atoms, 1,008 k-points, bands at 348 k-points, spin-polarised): 44 s on 16 vCPUs (AMD EPYC).", "Together these used 3.9 vCPU-hours."]}}